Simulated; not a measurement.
{"material": "MgS₀.₈₇₅Se₀.₁₂₅/In₀.₇₅Al₀.₂₅P on Ge(110)", "family": "junctions between semiconductors of different families", "design": {"substrate": "Ge", "face": "110", "first": "MgS0.875Se0.125", "second": "In0.75Al0.25P"}, "junction": "MgS₀.₈₇₅Se₀.₁₂₅/In₀.₇₅Al₀.₂₅P on Ge(110)", "substrate": "Ge", "face": "110", "method": "VASP. Each layer is strained to the substrate's lattice and relaxed in r²SCAN+rVV10. Its band edges are HSE06's, plus the shift that spin–orbit coupling gives the valence edge in r²SCAN. A superlattice of the two, relaxed in r²SCAN, lines them up. An alloy's conduction edge is the centre of its lowest unfolded valley. Its valence edge comes from the centre of its cell's three top levels, split again by the standard three-band formula, with its parents' calculated splitting under this strain and the cell's own strength of spin–orbit coupling.", "check_against_measurements": {"summary": "Against 14 measured junctions between families, the barrier for holes missed by 0.38 eV on average and by up to 0.75. Ten have germanium or its tin alloy as one side, six of them from one laboratory, and all ten steps came out too large in size. Only two join a III–V to a II–VI, and both came out about 0.2 eV too small. The other two, with silicon and copper chloride, came out 0.6 eV too small, and silicon-rich layers were left out of these rules after that was seen. Ten were measured on (001), where the offset depends on the interface's make-up, and all were calculated on (110). Barriers for electrons missed by 0.34 on average, their changes were no better than predicting none, and the gaps weren't scored.", "properties": {"barrier for holes": {"bar": "missed, with values 0.38 eV off on average against a bar of 0.34, though its error in a change is 0.17 where predicting no change has 0.49", "least_change_taken_as_resolved": "0.65 eV"}}, "failed": {"barrier for electrons": "an error in a change of 0.34 eV, against a bar of 0.17 and 0.33 for predicting no change"}}, "limits": "The atoms are at rest and the interfaces abrupt. Each layer is taken as coherent and uniform, whether or not it could be grown so. This method's gaps are mostly too small, by up to about 0.3 eV in cubic III–V compounds, 0.5 in cubic II–VI ones and 0.9 in ZnO, so it can close a narrow gap that is really open. Real interfaces between families mix and dope each other, which is left out. Against the centre of the top levels in cells of 256 atoms, in r²SCAN without spin–orbit coupling, an alloy's valence edge was mostly within 0.04 eV, but up to 0.12 too low in alloys of very unlike anions, whose highest, partly localised level lay up to 0.18 above it. The small cell also mixes the valleys, so the conduction edge can lie 0.3 eV above the cell's lowest level, and is then uncertain by about 0.1.", "definition": "A barrier is the step in energy that a carrier meets in passing from the first layer into the second, as the mean of the superlattice's two interfaces. For electrons it is the second layer's conduction edge less the first's, and for holes the first layer's valence edge less the second's.", "barriers_eV": {"HSE06": {"electrons": -0.396, "holes": -1.965}, "HSE06 with spin–orbit coupling": {"electrons": -0.396, "holes": -1.917}}, "alignment_as_calculated": "of type I, with both carriers in the second layer, though its smaller barrier is near enough to zero for the method's error to change the type", "first_layer": {"material": "MgS0.875Se0.125", "cell": "one special quasirandom structure of 32 atoms", "unstrained_a_by_Vegards_law_A": 5.683, "mean_strain_in_plane_percent": -0.58, "strain_along_growth_axis_percent": 0.54, "mean_tensile_stress_in_plane_GPa": -0.6, "mean_bond_lengths_A": {"Mg–S": 2.445, "Mg–Se": 2.535}, "band_gap_eV": {"HSE06": 4.293, "HSE06 with spin–orbit coupling": 4.235}, "HSE06_valleys_above_conduction_edge_eV": {"Γ": [0.0], "X": [0.32, 0.33, 0.31], "Δ": [0.52, 0.53, 0.51], "L": [1.73, 1.73, 1.67, 1.68]}, "splitting_of_top_two_valence_bands_from_its_parents_under_this_strain_eV": 0.041, "small_cells_own_highest_level_above_the_valence_edge_eV": 0.018, "structure_before_relaxing": {"cell_A": [[7.99, 0.0, 0.0], [0.0, 11.3, 0.0], [0.0, 0.0, 8.065]], "symbols": ["Mg", "S", "Mg", "S", "Mg", "S", "Mg", "S", "Mg", "S", "Mg", "S", "Mg", "S", "Mg", "S", "Mg", "S", "Mg", "S", "Mg", "Se", "Mg", "S", "Mg", "S", "Mg", "S", "Mg", "S", "Mg", "Se"], "positions_A": [[0.0, 0.0, 1.008], [0.0, 1.412, 3.024], [1.998, 2.825, 3.024], [1.998, 4.238, 1.008], [0.0, 0.0, 5.041], [0.0, 1.412, 7.057], [1.998, 2.825, 7.057], [1.998, 4.238, 5.041], [0.0, 5.65, 1.008], [0.0, 7.062, 3.024], [1.998, 8.475, 3.024], [1.998, 9.888, 1.008], [0.0, 5.65, 5.041], [0.0, 7.062, 7.057], [1.998, 8.475, 7.057], [1.998, 9.888, 5.041], [3.995, 0.0, 1.008], [3.995, 1.412, 3.024], [5.993, 2.825, 3.024], [5.993, 4.238, 1.008], [3.995, 0.0, 5.041], [3.995, 1.412, 7.057], [5.993, 2.825, 7.057], [5.993, 4.238, 5.041], [3.995, 5.65, 1.008], [3.995, 7.062, 3.024], [5.993, 8.475, 3.024], [5.993, 9.888, 1.008], [3.995, 5.65, 5.041], [3.995, 7.062, 7.057], [5.993, 8.475, 7.057], [5.993, 9.888, 5.041]]}, "structure_after_relaxing": {"cell_A": [[7.99, 0.0, 0.0], [0.0, 11.3, 0.0], [0.0, 0.0, 8.08]], "symbols": ["Mg", "S", "Mg", "S", "Mg", "S", "Mg", "S", "Mg", "S", "Mg", "S", "Mg", "S", "Mg", "S", "Mg", "S", "Mg", "S", "Mg", "Se", "Mg", "S", "Mg", "S", "Mg", "S", "Mg", "S", "Mg", "Se"], "positions_A": [[0.003, 0.028, 0.986], [0.007, 1.429, 3.009], [1.996, 2.852, 3.054], [1.99, 4.239, 1.041], [0.057, 0.041, 5.024], [0.006, 1.429, 7.051], [1.939, 2.909, 7.088], [1.991, 4.268, 5.052], [0.003, 5.635, 1.032], [0.014, 7.038, 3.016], [1.995, 8.459, 3.008], [1.986, 9.881, 1.018], [0.001, 5.683, 5.042], [0.014, 7.028, 7.098], [1.994, 8.476, 7.091], [1.981, 9.836, 5.04], [3.997, -0.028, 1.092], [3.986, 1.43, 3.05], [5.993, 2.839, 3.042], [6.0, 4.235, 1.022], [3.936, -0.018, 5.014], [3.99, 1.429, 7.092], [6.052, 2.903, 7.049], [5.999, 4.274, 5.029], [3.992, 5.625, 0.989], [3.981, 7.032, 2.991], [5.996, 8.403, 2.95], [6.008, 9.881, 1.017], [3.994, 5.678, 5.029], [3.979, 7.036, 7.074], [5.993, 8.414, 7.15], [6.007, 9.835, 5.042]]}}, "second_layer": {"material": "In0.75Al0.25P", "cell": "one special quasirandom structure of 32 atoms", "unstrained_a_by_Vegards_law_A": 5.78, "mean_strain_in_plane_percent": -2.25, "strain_along_growth_axis_percent": 1.51, "mean_tensile_stress_in_plane_GPa": -3.2, "mean_bond_lengths_A": {"Al–P": 2.367, "In–P": 2.519}, "band_gap_eV": {"HSE06": 1.931, "HSE06 with spin–orbit coupling": 1.922}, "HSE06_valleys_above_conduction_edge_eV": {"X": [0.28, 0.3, 0.0], "Γ": [0.08], "Δ": [0.37, 0.37, 0.08], "L": [0.68, 0.69, 0.33, 0.32]}, "splitting_of_top_two_valence_bands_from_its_parents_under_this_strain_eV": 0.077, "small_cells_own_highest_level_above_the_valence_edge_eV": 0.025, "structure_before_relaxing": {"cell_A": [[7.99, 0.0, 0.0], [0.0, 11.3, 0.0], [0.0, 0.0, 8.286]], "symbols": ["In", "P", "In", "P", "In", "P", "In", "P", "In", "P", "In", "P", "Al", "P", "Al", "P", "In", "P", "In", "P", "Al", "P", "In", "P", "In", "P", "In", "P", "Al", "P", "In", "P"], "positions_A": [[0.0, 0.0, 1.036], [0.0, 1.412, 3.107], [1.998, 2.825, 3.107], [1.998, 4.238, 1.036], [0.0, 0.0, 5.179], [0.0, 1.412, 7.251], [1.998, 2.825, 7.251], [1.998, 4.238, 5.179], [0.0, 5.65, 1.036], [0.0, 7.062, 3.107], [1.998, 8.475, 3.107], [1.998, 9.888, 1.036], [0.0, 5.65, 5.179], [0.0, 7.062, 7.251], [1.998, 8.475, 7.251], [1.998, 9.888, 5.179], [3.995, 0.0, 1.036], [3.995, 1.412, 3.107], [5.993, 2.825, 3.107], [5.993, 4.238, 1.036], [3.995, 0.0, 5.179], [3.995, 1.412, 7.251], [5.993, 2.825, 7.251], [5.993, 4.238, 5.179], [3.995, 5.65, 1.036], [3.995, 7.062, 3.107], [5.993, 8.475, 3.107], [5.993, 9.888, 1.036], [3.995, 5.65, 5.179], [3.995, 7.062, 7.251], [5.993, 8.475, 7.251], [5.993, 9.888, 5.179]]}, "structure_after_relaxing": {"cell_A": [[7.99, 0.0, 0.0], [0.0, 11.3, 0.0], [0.0, 0.0, 8.298]], "symbols": ["In", "P", "In", "P", "In", "P", "In", "P", "In", "P", "In", "P", "Al", "P", "Al", "P", "In", "P", "In", "P", "Al", "P", "In", "P", "In", "P", "In", "P", "Al", "P", "In", "P"], "positions_A": [[0.025, -0.018, 1.02], [0.008, 1.391, 3.117], [2.019, 2.87, 3.169], [2.008, 4.195, 1.038], [0.024, -0.005, 5.203], [-0.001, 1.421, 7.256], [2.021, 2.876, 7.204], [1.997, 4.399, 5.186], [0.016, 5.706, 1.015], [0.002, 6.981, 3.221], [2.014, 8.478, 3.163], [2.001, 9.718, 0.932], [0.015, 5.697, 5.2], [0.097, 7.068, 7.141], [2.014, 8.455, 7.209], [2.098, 9.866, 5.295], [3.972, -0.008, 1.021], [3.981, 1.3, 3.226], [5.967, 2.87, 3.173], [5.983, 4.222, 1.035], [3.974, -0.01, 5.204], [3.995, 1.329, 7.147], [5.968, 2.881, 7.209], [5.992, 4.425, 5.201], [3.981, 5.708, 1.015], [3.993, 6.952, 3.215], [5.977, 8.468, 3.168], [5.992, 9.809, 1.039], [3.98, 5.689, 5.201], [3.897, 7.04, 7.15], [5.978, 8.464, 7.207], [5.895, 9.961, 5.188]]}}, "superlattice_before_relaxing": {"cell_A": [[7.99, 0.0, 0.0], [0.0, 11.3, 0.0], [0.0, 0.0, 32.756]], "symbols": ["Mg", "S", "Mg", "S", "Mg", "S", "Mg", "S", "Mg", "S", "Mg", "S", "Mg", "S", "Mg", "S", "Mg", "S", "Mg", "S", "Mg", "Se", "Mg", "S", "Mg", "S", "Mg", "S", "Mg", "S", "Mg", "Se", "Mg", "S", "Mg", "S", "Mg", "S", "Mg", "S", "Mg", "S", "Mg", "S", "Mg", "S", "Mg", "S", "Mg", "S", "Mg", "S", "Mg", "Se", "Mg", "S", "Mg", "S", "Mg", "S", "Mg", "S", "Mg", "Se", "In", "P", "In", "P", "In", "P", "In", "P", "In", "P", "In", "P", "Al", "P", "Al", "P", "In", "P", "In", "P", "Al", "P", "In", "P", "In", "P", "In", "P", "Al", "P", "In", "P", "In", "P", "In", "P", "In", "P", "In", "P", "In", "P", "In", "P", "Al", "P", "Al", "P", "In", "P", "In", "P", "Al", "P", "In", "P", "In", "P", "In", "P", "Al", "P", "In", "P"], "positions_A": [[0.003, 0.028, 0.986], [0.007, 1.429, 3.009], [1.996, 2.852, 3.054], [1.99, 4.239, 1.041], [0.057, 0.041, 5.024], [0.006, 1.429, 7.051], [1.939, 2.909, 7.088], [1.991, 4.268, 5.052], [0.003, 5.635, 1.032], [0.014, 7.038, 3.016], [1.995, 8.459, 3.008], [1.986, 9.881, 1.018], [0.001, 5.683, 5.042], [0.014, 7.028, 7.098], [1.994, 8.476, 7.091], [1.981, 9.836, 5.04], [3.997, 11.272, 1.092], [3.986, 1.43, 3.05], [5.993, 2.839, 3.042], [6.0, 4.235, 1.022], [3.936, 11.282, 5.014], [3.99, 1.429, 7.092], [6.052, 2.903, 7.049], [5.999, 4.274, 5.029], [3.992, 5.625, 0.989], [3.981, 7.032, 2.991], [5.996, 8.403, 2.95], [6.008, 9.881, 1.017], [3.994, 5.678, 5.029], [3.979, 7.036, 7.074], [5.993, 8.414, 7.15], [6.007, 9.835, 5.042], [0.003, 0.028, 9.066], [0.007, 1.429, 11.089], [1.996, 2.852, 11.134], [1.99, 4.239, 9.122], [0.057, 0.041, 13.104], [0.006, 1.429, 15.131], [1.939, 2.909, 15.168], [1.991, 4.268, 13.132], [0.003, 5.635, 9.112], [0.014, 7.038, 11.096], [1.995, 8.459, 11.088], [1.986, 9.881, 9.098], [0.001, 5.683, 13.122], [0.014, 7.028, 15.178], [1.994, 8.476, 15.171], [1.981, 9.836, 13.12], [3.997, 11.272, 9.172], [3.986, 1.43, 11.13], [5.993, 2.839, 11.122], [6.0, 4.235, 9.102], [3.936, 11.282, 13.094], [3.99, 1.429, 15.172], [6.052, 2.903, 15.129], [5.999, 4.274, 13.109], [3.992, 5.625, 9.069], [3.981, 7.032, 11.071], [5.996, 8.403, 11.03], [6.008, 9.881, 9.097], [3.994, 5.678, 13.109], [3.979, 7.036, 15.155], [5.993, 8.414, 15.23], [6.007, 9.835, 13.123], [0.025, 11.282, 17.181], [0.008, 1.391, 19.278], [2.019, 2.87, 19.33], [2.008, 4.195, 17.198], [0.024, 11.295, 21.363], [7.989, 1.421, 23.416], [2.021, 2.876, 23.364], [1.997, 4.399, 21.346], [0.016, 5.706, 17.175], [0.002, 6.981, 19.381], [2.014, 8.478, 19.324], [2.001, 9.718, 17.093], [0.015, 5.697, 21.36], [0.097, 7.068, 23.301], [2.014, 8.455, 23.37], [2.098, 9.866, 21.456], [3.972, 11.292, 17.181], [3.981, 1.3, 19.386], [5.967, 2.87, 19.333], [5.983, 4.222, 17.195], [3.974, 11.29, 21.364], [3.995, 1.329, 23.307], [5.968, 2.881, 23.369], [5.992, 4.425, 21.361], [3.981, 5.708, 17.176], [3.993, 6.952, 19.375], [5.977, 8.468, 19.328], [5.992, 9.809, 17.2], [3.98, 5.689, 21.361], [3.897, 7.04, 23.311], [5.978, 8.464, 23.368], [5.895, 9.961, 21.348], [0.025, 11.282, 25.479], [0.008, 1.391, 27.576], [2.019, 2.87, 27.628], [2.008, 4.195, 25.496], [0.024, 11.295, 29.661], [7.989, 1.421, 31.714], [2.021, 2.876, 31.662], [1.997, 4.399, 29.644], [0.016, 5.706, 25.473], [0.002, 6.981, 27.679], [2.014, 8.478, 27.622], [2.001, 9.718, 25.391], [0.015, 5.697, 29.658], [0.097, 7.068, 31.599], [2.014, 8.455, 31.668], [2.098, 9.866, 29.753], [3.972, 11.292, 25.479], [3.981, 1.3, 27.684], [5.967, 2.87, 27.631], [5.983, 4.222, 25.493], [3.974, 11.29, 29.662], [3.995, 1.329, 31.605], [5.968, 2.881, 31.667], [5.992, 4.425, 29.659], [3.981, 5.708, 25.474], [3.993, 6.952, 27.673], [5.977, 8.468, 27.626], [5.992, 9.809, 25.498], [3.98, 5.689, 29.659], [3.897, 7.04, 31.609], [5.978, 8.464, 31.666], [5.895, 9.961, 29.646]]}, "superlattice_after_relaxing": {"cell_A": [[7.99, 0.0, 0.0], [0.0, 11.3, 0.0], [0.0, 0.0, 32.756]], "symbols": ["Mg", "S", "Mg", "S", "Mg", "S", "Mg", "S", "Mg", "S", "Mg", "S", "Mg", "S", "Mg", "S", "Mg", "S", "Mg", "S", "Mg", "Se", "Mg", "S", "Mg", "S", "Mg", "S", "Mg", "S", "Mg", "Se", "Mg", "S", "Mg", "S", "Mg", "S", "Mg", "S", "Mg", "S", "Mg", "S", "Mg", "S", "Mg", "S", "Mg", "S", "Mg", "S", "Mg", "Se", "Mg", "S", "Mg", "S", "Mg", "S", "Mg", "S", "Mg", "Se", "In", "P", "In", "P", "In", "P", "In", "P", "In", "P", "In", "P", "Al", "P", "Al", "P", "In", "P", "In", "P", "Al", "P", "In", "P", "In", "P", "In", "P", "Al", "P", "In", "P", "In", "P", "In", "P", "In", "P", "In", "P", "In", "P", "In", "P", "Al", "P", "Al", "P", "In", "P", "In", "P", "Al", "P", "In", "P", "In", "P", "In", "P", "Al", "P", "In", "P"], "positions_A": [[0.012, -0.09, 1.049], [0.018, 1.334, 3.041], [1.998, 2.753, 3.022], [2.006, 4.212, 1.071], [0.063, -0.03, 5.052], [0.01, 1.342, 7.065], [1.941, 2.816, 7.039], [1.989, 4.172, 5.013], [0.021, 5.631, 0.952], [0.016, 6.963, 2.995], [1.995, 8.368, 2.968], [2.003, 9.73, 0.892], [-0.0, 5.587, 5.009], [0.016, 6.955, 7.04], [2.001, 8.392, 7.013], [1.985, 9.772, 4.974], [3.986, 11.228, 0.949], [3.981, 1.334, 2.955], [5.996, 2.734, 3.007], [5.987, 4.243, 1.065], [3.938, 11.217, 4.936], [3.987, 1.334, 7.034], [6.051, 2.803, 7.028], [6.003, 4.164, 5.001], [3.978, 5.633, 1.002], [3.982, 6.971, 3.036], [5.997, 8.316, 2.956], [5.989, 9.819, 1.038], [3.998, 5.565, 5.034], [3.982, 6.954, 7.049], [5.993, 8.333, 7.094], [6.01, 9.779, 5.015], [0.003, -0.086, 9.056], [0.008, 1.34, 11.049], [1.995, 2.757, 11.041], [1.99, 4.167, 9.055], [0.06, -0.047, 13.058], [0.01, 1.351, 15.064], [1.93, 2.838, 15.063], [1.987, 4.175, 13.031], [0.008, 5.57, 9.055], [0.013, 6.949, 11.06], [1.992, 8.37, 11.04], [1.985, 9.775, 9.039], [-0.001, 5.583, 13.083], [0.014, 6.981, 15.112], [1.995, 8.425, 15.095], [1.984, 9.768, 13.044], [3.993, 11.164, 9.107], [3.986, 1.341, 11.057], [5.995, 2.745, 11.047], [6.002, 4.167, 9.052], [3.934, 11.203, 13.025], [3.985, 1.364, 15.108], [6.059, 2.822, 15.065], [6.002, 4.173, 13.036], [3.988, 5.553, 9.05], [3.981, 6.947, 11.055], [5.996, 8.313, 10.99], [6.005, 9.781, 9.053], [3.994, 5.56, 13.076], [3.978, 6.99, 15.077], [5.992, 8.359, 15.148], [6.006, 9.772, 13.048], [-0.0, 11.312, 17.276], [-0.0, 1.509, 19.301], [2.016, 2.991, 19.323], [1.99, 4.21, 17.125], [0.023, 11.392, 21.384], [7.989, 1.513, 23.446], [2.019, 2.973, 23.395], [1.996, 4.494, 21.371], [-0.0, 5.676, 17.348], [-0.003, 7.086, 19.446], [2.013, 8.581, 19.382], [1.992, 9.818, 17.181], [0.015, 5.795, 21.415], [0.099, 7.167, 23.349], [2.013, 8.554, 23.425], [2.099, 9.963, 21.515], [3.992, 11.286, 17.392], [3.985, 1.428, 19.477], [5.967, 2.997, 19.359], [5.997, 4.201, 17.137], [3.975, 11.39, 21.43], [3.996, 1.429, 23.364], [5.97, 2.977, 23.409], [5.991, 4.528, 21.404], [3.992, 5.659, 17.28], [3.995, 7.043, 19.393], [5.975, 8.582, 19.338], [5.994, 9.827, 17.156], [3.977, 5.792, 21.394], [3.895, 7.139, 23.347], [5.978, 8.561, 23.407], [5.892, 10.052, 21.38], [0.024, 11.381, 25.521], [0.007, 1.48, 27.631], [2.017, 2.965, 27.667], [2.01, 4.289, 25.532], [0.027, 11.413, 29.746], [7.988, 1.458, 31.862], [2.012, 2.888, 31.638], [1.995, 4.493, 29.691], [0.017, 5.799, 25.514], [0.002, 7.074, 27.712], [2.012, 8.575, 27.674], [2.001, 9.815, 25.444], [0.019, 5.809, 29.699], [0.111, 7.108, 31.663], [2.018, 8.487, 31.655], [2.1, 9.968, 29.801], [3.973, 11.386, 25.524], [3.982, 1.396, 27.717], [5.97, 2.966, 27.674], [5.983, 4.318, 25.535], [3.974, 11.404, 29.703], [3.997, 1.377, 31.671], [5.978, 2.899, 31.636], [5.994, 4.528, 29.706], [3.981, 5.806, 25.511], [3.993, 7.047, 27.713], [5.979, 8.568, 27.672], [5.992, 9.905, 25.539], [3.975, 5.798, 29.71], [3.882, 7.062, 31.696], [5.973, 8.45, 31.62], [5.897, 10.065, 29.699]]}, "run_times": ["r²SCAN+rVV10 relaxation of a strained layer in VASP, 2 runs (32 atoms): 1,645 to 5,594 s each on 16 vCPUs (AMD EPYC).", "r²SCAN and HSE06 levels of a strained layer in VASP, 2 runs (32 atoms): 759 to 2,006 s each on 16 vCPUs (AMD EPYC).", "r²SCAN levels of a strained layer, without and with spin–orbit coupling, in VASP, 2 runs (32 atoms): 690 to 748 s each on 16 vCPUs (AMD EPYC).", "r²SCAN relaxation of the superlattice in VASP (128 atoms): 2,405 s on 60 vCPUs (AMD EPYC)."]}